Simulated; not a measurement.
{"formula": "Pd6Cu2Si", "space_group": "P4_2/mnm", "property": "Bader charges", "method": {"name": "r²SCAN, with Bader's analysis of the density", "program": "our DFT code", "known_error": "In our tests on over 100 crystals, our DFT code's and VASP's mean charges of an element differed by 0.01 e in the median, and by about 0.3 e at most, in perchlorates, where our DFT code's match a calculation with all the electrons."}, "notes": ["Sites are numbered by element in the order of the structure's list, and are given only where an element's atoms differ by 0.05 e or more.", "A Bader charge is not an oxidation state: in a salt it's usually smaller, and in an alloy it also counts how the atoms share the space.", "Our own script averages the atoms' charges, and gives any maximum of the density on a bond between two like atoms of a non-metal or metalloid to those atoms.", "Electrons between the atoms, as in an electride, count as an atom's unless the density has a maximum there."], "structure": {"cell": {"a": 7.804, "c": 4.081}, "sites": [["Pd", "4f", 0.3746, 0.3746, 0], ["Pd", "8i", 0.0272, 0.3165, 0], ["Cu", "4g", 0.2992, 0.7008, 0], ["Si", "2a", 0, 0, 0]], "relaxed_in": "r²SCAN", "starting_structure": "a calculated one from the Open Quantum Materials Database"}, "values": {"mean_charges_e": {"Pd": -0.27, "Cu": 0.29, "Si": 1.03}, "charges_of_unlike_sites_e": {"Pd1": -0.31, "Pd2": -0.25}, "mean_basin_volumes_Å3": {"Pd": 15.6, "Cu": 10.7, "Si": 9.6}}, "ground_state": {"method": "r²SCAN", "program": "our DFT code", "energy_above_hull_meV_per_atom": 0, "magnetic_order": "none"}, "run_times": {"this_property": ["Our DFT code, r²SCAN single point with Bader charges (18 atoms, 350 k-points): 1.9 min on 4 vCPUs (Intel Xeon)."]}}